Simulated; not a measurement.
{"title": "Selective deposition: Ru(tmm)(CO)₃ [tricarbonyl(trimethylenemethane)ruthenium] on a layer of the inhibitor Si(nPr)(OMe)₃ [trimethoxy(propyl)silane] on bare Ru(0001)", "layer": {"each_molecule_binds_by": "Si(nPr)(OMe)₃ → SiC₆H₁₅O₃* + ½ H₂", "molecules_in_the_full_cell": 3, "molecules_per_nm2": 1.9, "note": "The layer is taken as given here, whether or not it would form and last at a process's temperature."}, "notation": "A star marks what is bound to the surface, and an inhibitor's group is written as its formula in square brackets.", "series": [{"series": "Selective deposition: Ru(tmm)(CO)₃ [tricarbonyl(trimethylenemethane)ruthenium] on a layer of Si(nPr)(OMe)₃ [trimethoxy(propyl)silane] on each surface", "what_changes": "the surface"}, {"series": "Selective deposition: each precursor on a layer of Si(nPr)(OMe)₃ [trimethoxy(propyl)silane] on bare Ru(0001)", "what_changes": "the precursor"}, {"series": "Selective deposition: Ru(tmm)(CO)₃ [tricarbonyl(trimethylenemethane)ruthenium] on a layer of each inhibitor on bare Ru(0001)", "what_changes": "the inhibitor"}], "method": {"slab": "The slab was cut from the bulk crystal, with 4 atomic layers. The lowest 2 are held at the bulk's places. Its pattern was then repeated in a wider cell. Learned potentials proposed the layer's packing. For this record DFT relaxed all but the 50 held atoms of the slab's 175 (Ru₁₀₀Si₃C₁₈H₄₅O₉), in a periodic cell of 13.49 by 13.49 Å at 120° (1.57 nm²) that is 30 Å high. Those atoms and that height are the full layer's.", "dft": "Plane-wave PAW DFT, with a cutoff of 540 eV (around which the plane waves fade out), a 2×2 mesh of k-points shifted from Γ by 0.5 and 0.5 of a step, Gaussian smearing of 0.2 eV and a dipole correction. Each gas is one molecule in a box, at the same cutoff. Structures were converged on r²SCAN+rVV10's own forces, to 0.05 eV/Å, or at worst 0.1, unless a doubt says otherwise, by our optimiser, in which a learned potential only chooses the next point. Each energy is then a single point with a search for lower electronic states, magnetic ones included. The values in optB88-vdW and rev-vdW-DF2 are such single points on r²SCAN+rVV10's structures, and not those methods' own minima or saddles.", "search": "The structures were proposed by the potential PET-MAD (PET-MAD-S 1.6, learned from r²SCAN without spin), with D3(BJ) added. For binding, the whole precursor was dropped on the layer from up to 32 starts, and the lowest were briefly annealed with the layer. A reaction's own start counts as bound too, unless the potential's way in to it has a hump that would hinder it. A lower start behind such a hump is noted, or listed as a reaction if it binds by over 1.8 eV. Each search's energies count from the lowest, in DFT, of a few forms of the layer alone, among them any lower one that it had itself made. These reactions were searched, unless a note says otherwise: up to three sorts with the face itself, at the roomiest places that the layer leaves, and the likeliest of a few sorts of attack on the inhibitor. For each, the precursor was lowered into the layer from up to 32 starts, held with its bonds half made, and annealed. The lowest structures were climbed to saddles, or scanned along those bonds. Where the top was low, the precursor was also drawn back out by stages, to look for a higher point on its way in. DFT then converged the best path's top and its products, but didn't follow the path between them. A saddle has a negative curvature in DFT along the reacting bonds, and may have soft unstable motions besides. Where none was reached, the top is a structure that springs held, without the springs' energy, which can lie above or below the true saddle. Where the way in has a top too, the values are for the one whose free energy at 500 K is estimated to be higher, and each rate takes whichever is higher by its own method and temperature. A second learned potential also annealed some of the best structures, and its structure is used where DFT found that clearly lower. A lower pose or path, or another reaction altogether, may exist.", "states": "All of these are r²SCAN+rVV10's, unless a key names another method. An atom's number is its place in the cell, and a bonded neighbour is any atom within about 1.3 times the sum of the covalent radii, which at a saddle can be a mere contact. Energies count from the surface before the step, with any arriving gas far away. The dipole is the whole cell's, and is positive where its positive end is on top. The room above a site is the mean distance to the inhibitors' nearest heavy atom from points 1.5, 3 and 4.5 Å above it, each counted up to 6 Å. Positions are those of the precursor and the atoms that hold it, with the vacuum along +z.", "rates": "Rates are by transition-state theory, from each named method's energies on r²SCAN+rVV10's structures, with a value for each temperature. The spread is the range of the methods' logarithms. rev-vdW-DF2 and optB88-vdW are close kin, so their agreement shows little. Gases are ideal, with their translation, rigid rotation, symmetry number and spin. Estimated vibrations come from a rule of ours, which turns a gas's rigid motions into soft vibrations and is fitted to calculated ones, so their prefactors are only typical ones. On 919 calculated states, most of them outside that fit, it misses the free energy's thermal part by 12% on average (about 13-fold in a rate at 280 °C), and by far more with bulky ligands, so it's shifted to match a like calculated state where there is one. For a bulky precursor that is bonded or reacting on an insulator's layer, that shift instead comes from fits of ours to how tightly its structure is held, made on about 4,000 calculated states. With each face left out in turn, they miss those states' thermal part by 5% on average (about threefold in a rate at 250 °C). They're less sure in the most crowded states, and at a top that is no saddle. On a conductor's layer the same fits are used, and are less sure, since they were made on insulators. They're corrected there by half of their mean miss on the clean face, for that precursor or else for others. Every site is taken to cover 0.2 nm², to match the calculated one, to ignore its neighbours and to trap each molecule that strikes it while it's empty. Desorption follows from that by detailed balance. “At once” marks a constant over kT/h, about 10¹³ s⁻¹, where this theory fails and no spread is given. A reaction's rate is how fast an unreacted site is converted for good, if that were its only reaction. A product can fall back until its by-product leaves, or until a further step uses it up, which is assumed to take a second. Only the time that a site spends unreacted is counted, so a rate can exceed that step's. A reaction with no barrier, whose product lies below the bound molecule, is taken straight from the gas, with no wait as that molecule, so its rate is an upper limit. An H atom that splits off an arriving molecule on a metal is assumed not to return. The rate includes the wait for a molecule, so it can't exceed the collisions, and methods that all reach that limit may still differ on the barrier. Tunnelling, other conformers and a weakly bound molecule's free gliding are left out, so the spread isn't the whole error. These are single steps on an ideal face, and not rates of growth. An unbonded top on the way in has a loose molecule's estimate, plus 0.14 eV at 500 K, which is the mean excess of six such tops' own vibrations on oxides."}, "known_errors": ["This method's transition states missed our check against measurements: r²SCAN+rVV10 put 18 of 19, mostly of small molecules on silicon and metals, lower against the gas than experiments do, and was off by 0.38 eV on average (76% of their mean size, or 3.7 decades in a rate at 250 °C), and rev-vdW-DF2 by 0.30 eV (59%). A second check judged r²SCAN+rVV10's mean errors by pass marks that we fixed beforehand. Its measurements are mostly of small molecules, and its desorptions mostly of weakly bound ones, near 200 K. The 55 free-energy barriers to desorption from metals were 22% off, mostly too high, which passes, but is no better than guessing one value for all (rev-vdW-DF2 was 30% off, mostly too low, and misses). Without Au and Ag r²SCAN+rVV10's error is 32%, which would miss. The 31 on bare oxides and graphite were 18% off, which passes (rev-vdW-DF2 was 29% off, and misses). The 20 prefactors of desorption were 1.5 decades off, mostly too high, which only just passes, but is no better than guessing one value for all. The 16 free-energy barriers to a first reaction on metals were 26% off, mostly too low, which misses (rev-vdW-DF2 was 26% off, mostly too low, and misses). The 14 free-energy barriers to a layer's decomposition on metals were 51% off, mostly too high, which misses, and is no better than guessing one value for all (rev-vdW-DF2 was 50% off, and misses). The worst was four times too high, in a perfect layer that left its fragments no free site, and 3 more layers gave no value. The 10 chances that a precursor reacts at a collision were 4.2 decades off, too high in 8, which misses, and is no better than guessing one value for all (rev-vdW-DF2 was 4.0 decades off, too high in 8, and misses). About half of those references are our estimates from the dose that saturates a face, whereas the calculation is for its best site. The 12 chances that H₂ or CH₄ reacts at a collision with a metal were 1.6 decades off, too high in 12, which passes (rev-vdW-DF2 was 1.0 decades off, too high in 10, and passes). The 43 full layers' densities were 27% off, which misses. On metals the outcome was right for 42 of 43 molecules that react on heating, and 18 of 27 that leave whole, which misses. Another 5 of its slowest cases hadn't ended. No rate was checked for a precursor of Mo, Ru or Hf, on a native oxide, or for any precursor on a layer.", "The layer is one packing in a small periodic cell, on an ideal slab, and a missing molecule repeats in every cell. A real layer has a range of gaps, and boundaries and dirt, and can spread aside to make room. A co-reactant can also change it, as by hydrolysing a silane's remaining ligands. So these numbers don't say whether a real film grows. No barrier in a layer has been checked against a measurement.", "Forty cases on layers were searched again, from another seed and with twice the effort. In r²SCAN+rVV10, 76 bound states moved by 0.06 eV on average (5% of the binding), and three were lower by 0.2 to 0.9 eV. 126 reactions' tops moved by 0.15 eV (13% of their mean distance from the gas's level): 12 were lower by 0.2 to 1.3 eV, and 14 higher by 0.2 to 1.0. So the fastest rate at 250 °C moved over a hundredfold on 17 of 75 faces. Both searches share their potentials and their rules for sites, and can miss the same path.", "Outside the rates, energies are electronic ones, extrapolated to no smearing, with no zero-point, thermal or entropy terms and no spin–orbit coupling. They hold for this slab and coverage, and the slab's size wasn't varied for this case.", "These are calculated steps on ideal slabs, and no forecast of whether or where a film grows, even where the methods agree. A rule that we built on such steps called 22 of 50 published cases of selective deposition rightly (44%), where always saying “no selectivity” gets 25."], "on_the_full_layer": {"the_layer_alone": {"room_above_the_roomiest_site_Å": 2.7, "work_function_eV": 2.79, "dipole_e_Å": 2.05}, "binding": {"value": {"quantity": "adsorption energy of the whole precursor, which is negative where it binds", "eV": {"r²SCAN+rVV10": -0.55, "optB88-vdW": -0.65, "rev-vdW-DF2": -0.41}, "agreement": "The slab's 3 methods with dispersion agree on the sign, and span 0.24 eV, or 44% of r²SCAN+rVV10's value."}, "held_by": "no bond or hydrogen bond, going by distances", "shortest_distances_Å": {"its O to an inhibitor's H": 2.47}, "height_of_its_Ru_above_the_undisturbed_layer's_highest_heavy_atom_Å": 1.6, "bader_charge_of_the_bound_molecule_e": -0.02}, "reactions": [{"sort": "scission of its Ru–CO bond", "equation": "Ru(tmm)(CO)₃ → Ru(tmm)(CO)₂* + CO*"}, {"sort": "scission of one of its C–H bonds", "equation": "Ru(tmm)(CO)₃ → C₇H₅O₃Ru* + H*, by C–H scission", "outcome": "DFT converged a saddle.", "doubts": ["Some of these results are doubtful; see the notes after them."], "values": [{"quantity": "energy of the saddle, from the layer and the gas apart", "eV": {"r²SCAN+rVV10": 0.14, "optB88-vdW": 0.27, "rev-vdW-DF2": 0.43}, "agreement": "The slab's 3 methods with dispersion agree on the sign, and span 0.29 eV, or 207% of r²SCAN+rVV10's value."}, {"quantity": "barrier, from the bound precursor to the saddle", "eV": {"r²SCAN+rVV10": 0.69, "optB88-vdW": 0.92, "rev-vdW-DF2": 0.84}, "agreement": "The slab's 3 methods with dispersion span 0.23 eV, or 33% of r²SCAN+rVV10's value."}, {"quantity": "that top less the same reaction's on the clean face, each from its own reactants apart, in its own cell and at its own best site, which needn't be the same one", "eV": {"r²SCAN+rVV10": 4.05, "optB88-vdW": 3.16, "rev-vdW-DF2": 3.7}, "agreement": "The slab's 3 methods with dispersion agree on the sign, and span 0.89 eV, or 22% of r²SCAN+rVV10's value."}, {"quantity": "reaction energy with all the products on the surface, from the layer and the gas apart", "eV": {"r²SCAN+rVV10": -0.56, "optB88-vdW": -0.25, "rev-vdW-DF2": -0.14}, "agreement": "The slab's 3 methods with dispersion agree on the sign, and span 0.42 eV, or 75% of r²SCAN+rVV10's value."}], "states": [{"state": "the reaction's top", "energy_eV": 0.14, "lengths_Å": {"C177–H181": 1.68, "H181–Ru84": 1.63, "C177–Ru84": 2.1}, "height_of_its_Ru_above_the_undisturbed_layer's_highest_heavy_atom_Å": -0.7, "bonded_neighbours_Å": {"Ru84": "H181 1.63, C177 2.10, 9 Ru at 2.62 to 2.76", "C177": "H182 1.09, C178 1.46, Ru84 2.10, Ru79 2.17", "H181": "Ru84 1.63"}, "bader_charges_e": {"Ru84": 0.11, "C177": -0.3, "H181": -0.07}, "work_function_eV": 3.96, "dipole_e_Å": 1.02}, {"state": "the products on the surface", "energy_eV": -0.56, "lengths_Å": {"C177–H181": 2.64, "H181–Ru84": 1.8, "C177–Ru84": 2.02}, "height_of_its_Ru_above_the_undisturbed_layer's_highest_heavy_atom_Å": -0.8, "bonded_neighbours_Å": {"Ru84": "H181 1.80, C177 2.02, 9 Ru at 2.63 to 2.82", "C177": "H182 1.18, C178 1.46, Ru84 2.02, Ru83 2.19, Ru79 2.20", "H181": "Ru84 1.80, Ru88 1.88, Ru89 1.89"}, "bader_charges_e": {"Ru84": 0.22, "C177": -0.43, "H181": -0.26}, "work_function_eV": 3.8, "dipole_e_Å": 1.15}], "positions_Å": {"the reaction's top": "Ru79 4.05 0.85 12.34; Ru83 5.42 3.15 12.31; Ru84 2.69 3.09 12.39; Ru176 4.22 3.25 17.10; C177 3.54 2.09 14.04; C178 4.69 2.74 14.68; C179 5.47 2.07 15.67; C180 5.09 4.08 14.25; H181 2.43 3.36 13.98; H182 2.98 1.45 14.72; H183 6.50 2.39 15.76; H184 5.35 1.00 15.75; H185 5.95 4.44 14.80; H186 4.26 4.83 14.30; C187 3.24 1.73 17.62; O188 2.79 0.79 18.13; C189 3.16 4.35 18.19; O190 2.52 5.04 18.86; C191 5.83 4.00 17.74; O192 6.81 4.26 18.29"}, "notes_on_the_results": {"doubts": ["Its saddle wasn't followed down to the reactants and the products.", "The search moved inhibitors by up to 2.9 Å across the face, and the energies include that. No barrier to those moves was calculated, so the layer may block more than this shows."]}}, {"sort": "an attack at a lone pair of the inhibitor's O", "equation": "[C₆H₁₅O₃Si]* + Ru(tmm)(CO)₃ → [C₆H₁₅O₃Si]Ru(tmm)(CO)₂* + CO"}], "rates": {"celsius": [150, 250, 350], "gas_pressure_Pa": 10, "log10_collisions_with_a_site_per_second": [4.2, 4.2, 4.1], "the_whole_molecule": {"vibrations": "estimated", "entropy_of_adsorption_J_per_mol_K_at_250_C_and_1_bar": -184, "desorption": {"log10_rate_constant_per_second": {"r²SCAN+rVV10": [12.3, "at once", "at once"], "rev-vdW-DF2": ["at once", "at once", "at once"], "optB88-vdW": [11.1, 12.4, "at once"]}}, "log10_share_of_sites_taken_if_it_did_not_react": {"r²SCAN+rVV10": [-8.1, -9.2, -9.9], "rev-vdW-DF2": [-9.8, -10.5, -11.0], "optB88-vdW": [-6.9, -8.2, -9.0], "spread": [2.9, 2.3, 2.0]}}, "reactions": [{"equation": "Ru(tmm)(CO)₃ → Ru(tmm)(CO)₂* + CO*"}, {"equation": "Ru(tmm)(CO)₃ → C₇H₅O₃Ru* + H*, by C–H scission", "note": "By r²SCAN+rVV10 at 150 °C its H could return within a second, so its rate holds only if that H is carried off.", "vibrations": "estimated", "over_its_transition_state_from_the_bound_molecule": {"log10_prefactor_per_second_at_250_C": 11.7, "arrhenius_activation_energy_eV_at_250_C": {"r²SCAN+rVV10": 0.47, "rev-vdW-DF2": 0.62, "optB88-vdW": 0.71}, "log10_rate_constant_per_second": {"r²SCAN+rVV10": [6.1, 7.2, 7.9], "rev-vdW-DF2": [4.3, 5.7, 6.7], "optB88-vdW": [3.3, 4.9, 6.0], "spread": [2.8, 2.3, 1.9]}}, "log10_reverse_rate_constant_per_second": {"r²SCAN+rVV10": [4.6, 6.1, 7.2], "rev-vdW-DF2": [6.1, 7.4, 8.3], "optB88-vdW": [6.8, 7.9, 8.7], "spread": [2.2, 1.8, 1.5]}, "log10_chance_that_a_colliding_molecule_reacts_before_it_leaves": {"r²SCAN+rVV10": [-6.2, -6.2, -6.1], "rev-vdW-DF2": [-9.7, -9.0, -8.4], "optB88-vdW": [-7.8, -7.4, -7.2], "spread": [3.5, 2.8, 2.3]}, "log10_rate_per_site_per_second_if_it_were_the_only_reaction": {"r²SCAN+rVV10": [-2.0, -2.0, -2.0], "rev-vdW-DF2": [-5.4, -4.8, -4.3], "optB88-vdW": [-3.6, -3.3, -3.0], "spread": [3.4, 2.8, 2.3]}}, {"equation": "[C₆H₁₅O₃Si]* + Ru(tmm)(CO)₃ → [C₆H₁₅O₃Si]Ru(tmm)(CO)₂* + CO, where the inhibitor's group is in square brackets", "vibrations": "estimated", "over_its_transition_state_from_the_bound_molecule": {"log10_prefactor_per_second_at_250_C": 13.4, "log10_rate_constant_per_second": {"r²SCAN+rVV10": [-8.6, -4.4, -1.6], "rev-vdW-DF2": [-7.8, -3.8, -1.0], "optB88-vdW": [-6.9, -3.1, -0.4], "spread": [1.7, 1.3, 1.2]}}, "log10_rate_per_site_per_second_if_it_were_the_only_reaction": {"r²SCAN+rVV10": [-16.7, -13.6, -11.4], "rev-vdW-DF2": [-17.6, -14.3, -12.0], "optB88-vdW": [-13.8, -11.2, -9.5], "spread": [3.8, 3.1, 2.5]}}]}}, "on_the_layer_with_one_molecule_missing": {"the_layer_alone": {"room_above_the_roomiest_site_Å": 4.0, "work_function_eV": 3.21, "dipole_e_Å": 1.7}, "binding": {"value": {"quantity": "adsorption energy of the whole precursor, which is negative where it binds", "eV": {"r²SCAN+rVV10": -1.09, "optB88-vdW": -0.91, "rev-vdW-DF2": -0.81}, "agreement": "The slab's 3 methods with dispersion agree on the sign, and span 0.28 eV, or 26% of r²SCAN+rVV10's value."}, "held_by": "bonding of its C to the face's Ru", "shortest_distances_Å": {"its C to the face's Ru": 2.32}, "height_of_its_Ru_above_the_undisturbed_layer's_highest_heavy_atom_Å": -1.1, "bader_charge_of_the_bound_molecule_e": -0.32}, "reactions": [{"sort": "scission of its Ru–CO bond", "equation": "Ru(tmm)(CO)₃ → Ru(tmm)(CO)₂* + CO*", "outcome": "DFT converged a saddle, which in the learned potential leads from the whole precursor to the products. On the way in between the inhibitors, the potential found no hump that lay above both its own top of the reaction and a level 1.1 eV under the gas. That top lies below the bound precursor, so no barrier from there was found.", "doubts": ["Some of these results are doubtful; see the notes after them."], "values": [{"quantity": "energy of the saddle, from the layer and the gas apart", "eV": {"r²SCAN+rVV10": -4.03, "optB88-vdW": -3.31, "rev-vdW-DF2": -3.37}, "agreement": "The slab's 3 methods with dispersion agree on the sign, and span 0.72 eV, or 18% of r²SCAN+rVV10's value."}, {"quantity": "that top less the same reaction's on the clean face, each from its own reactants apart, in its own cell and at its own best site, which needn't be the same one", "eV": {"r²SCAN+rVV10": -0.09, "optB88-vdW": -0.16, "rev-vdW-DF2": -0.04}, "agreement": "The slab's 3 methods with dispersion agree on the sign, and span 0.12 eV, about a value near zero."}, {"quantity": "reaction energy with all the products on the surface, from the layer and the gas apart", "eV": {"r²SCAN+rVV10": -4.15, "optB88-vdW": -3.43, "rev-vdW-DF2": -3.49}, "agreement": "The slab's 3 methods with dispersion agree on the sign, and span 0.72 eV, or 17% of r²SCAN+rVV10's value."}], "states": [{"state": "the reaction's top", "energy_eV": -4.03, "lengths_Å": {"Ru151–C166": 2.12, "Ru151–Ru100": 2.69, "C166–Ru100": 1.95}, "height_of_its_Ru_above_the_undisturbed_layer's_highest_heavy_atom_Å": -2.9, "bonded_neighbours_Å": {"Ru100": "C166 1.95, 10 Ru at 2.68 to 2.76", "Ru151": "C162 1.86, C166 2.12, C153 2.17, C154 2.19, C152 2.23, C164 2.37, Ru100 2.69, Ru96 2.73, Ru91 2.74", "C166": "O167 1.19, Ru100 1.95, Ru151 2.12"}, "bader_charges_e": {"Ru100": 0.06, "Ru151": 0.66, "C166": 0.72}, "work_function_eV": 3.5, "dipole_e_Å": 1.42}, {"state": "the products on the surface", "energy_eV": -4.15, "lengths_Å": {"Ru151–C166": 2.76, "Ru151–Ru100": 2.9, "C166–Ru100": 1.85}, "height_of_its_Ru_above_the_undisturbed_layer's_highest_heavy_atom_Å": -3.0, "bonded_neighbours_Å": {"Ru100": "C166 1.85, 10 Ru at 2.69 to 2.90", "Ru151": "C162 1.86, C164 2.01, C153 2.17, C152 2.17, C154 2.25, Ru96 2.60, Ru91 2.73, Ru100 2.90", "C166": "O167 1.18, Ru100 1.85"}, "bader_charges_e": {"Ru100": 0.1, "Ru151": 0.66, "C166": 0.78}, "work_function_eV": 3.44, "dipole_e_Å": 1.47}], "positions_Å": {"the reaction's top": "Ru86 -4.06 5.45 12.32; Ru87 -6.76 5.46 12.32; Ru91 -5.41 7.78 12.41; Ru96 -6.76 10.13 12.49; Ru100 -4.03 10.12 12.49; Ru151 -5.35 9.30 14.68; C152 -6.74 7.83 15.62; C153 -5.54 7.20 15.19; C154 -4.36 7.71 15.81; C155 -5.47 6.29 14.02; H156 -7.66 7.63 15.07; H157 -6.86 8.09 16.66; H158 -3.40 7.36 15.43; H159 -4.38 7.95 16.86; H160 -4.56 5.62 14.21; H161 -6.38 5.58 14.16; C162 -5.38 10.42 16.16; O163 -5.39 11.12 17.08; C164 -7.42 10.36 14.24; O165 -8.16 10.64 15.12; C166 -3.40 10.07 14.34; O167 -2.47 10.23 15.07"}, "notes_on_the_results": {"doubts": ["Bonds that the equation doesn't show have changed in the reaction's top (Ru151–C164 parted), and its energy includes that."]}}, {"sort": "the reaction of a pose as DFT relaxed it", "equation": "Ru(tmm)(CO)₃ → its products* (Ru–C parted)", "outcome": "A pose that the learned potential had reached from the gas, with springs keeping the precursor whole, reacted as DFT relaxed it. No barrier before that pose was searched for.", "values": [{"quantity": "reaction energy with all the products on the surface, from the layer and the gas apart", "eV": {"r²SCAN+rVV10": -4.3, "optB88-vdW": -3.52, "rev-vdW-DF2": -3.66}, "agreement": "The slab's 3 methods with dispersion agree on the sign, and span 0.78 eV, or 18% of r²SCAN+rVV10's value."}], "states": [{"state": "the products on the surface", "energy_eV": -4.3, "height_of_its_Ru_above_the_undisturbed_layer's_highest_heavy_atom_Å": -3.0, "bonded_neighbours_Å": {"Ru151": "C162 1.85, C166 1.98, C153 2.17, C154 2.21, C152 2.28, Ru100 2.58, Ru91 2.70, Ru96 2.83"}, "bader_charges_e": {"Ru151": 0.62}, "work_function_eV": 3.51, "dipole_e_Å": 1.42}]}], "not_searched": ["No further reaction was searched, since in the learned potential the precursor reacts freely with the face itself."], "rates": {"celsius": [150, 250, 350], "gas_pressure_Pa": 10, "log10_collisions_with_a_site_per_second": [4.2, 4.2, 4.1], "the_whole_molecule": {"vibrations": "estimated", "entropy_of_adsorption_J_per_mol_K_at_250_C_and_1_bar": -185, "desorption": {"log10_prefactor_per_second_at_250_C": 17.6, "arrhenius_activation_energy_eV_at_250_C": {"r²SCAN+rVV10": 1.07, "rev-vdW-DF2": 0.79, "optB88-vdW": 0.9}, "log10_rate_constant_per_second": {"r²SCAN+rVV10": [4.9, 7.3, 9.0], "rev-vdW-DF2": [8.1, 10.0, 11.2], "optB88-vdW": [6.9, 9.0, 10.4], "spread": [3.2, 2.7, 2.2]}}, "log10_share_of_sites_taken_if_it_did_not_react": {"r²SCAN+rVV10": [-0.7, -3.2, -4.8], "rev-vdW-DF2": [-3.9, -5.8, -7.0], "optB88-vdW": [-2.7, -4.8, -6.2], "spread": [3.2, 2.6, 2.2]}}, "reactions": [{"equation": "Ru(tmm)(CO)₃ → Ru(tmm)(CO)₂* + CO*", "vibrations": "estimated", "over_its_transition_state_from_the_bound_molecule": {"log10_rate_constant_per_second": {"r²SCAN+rVV10": ["at once", "at once", "at once"], "rev-vdW-DF2": ["at once", "at once", "at once"], "optB88-vdW": ["at once", "at once", "at once"]}}, "log10_reverse_rate_constant_per_second": {"r²SCAN+rVV10": [11.2, 11.4, 11.6], "rev-vdW-DF2": [11.3, 11.5, 11.7], "optB88-vdW": [11.3, 11.5, 11.7], "spread": [0.1, 0.1, 0.1]}, "log10_chance_that_a_colliding_molecule_reacts_before_it_leaves": {"r²SCAN+rVV10": [0.0, 0.0, 0.0], "rev-vdW-DF2": [0.0, 0.0, 0.0], "optB88-vdW": [0.0, 0.0, 0.0], "spread": [0.0, 0.0, 0.0]}, "log10_rate_per_site_per_second_if_it_were_the_only_reaction": {"r²SCAN+rVV10": [4.2, 4.2, 4.1], "rev-vdW-DF2": [4.2, 4.2, 4.1], "optB88-vdW": [4.2, 4.2, 4.1], "spread": [0.0, 0.0, 0.0]}}, {"equation": "Ru(tmm)(CO)₃ → its products* (Ru–C parted)", "note": "No barrier was found on the path to its product, so its rate is an upper limit.", "vibrations": "estimated", "log10_chance_that_a_colliding_molecule_reacts_before_it_leaves": {"r²SCAN+rVV10": [0.0, 0.0, 0.0], "rev-vdW-DF2": [0.0, 0.0, 0.0], "optB88-vdW": [0.0, 0.0, 0.0], "spread": [0.0, 0.0, 0.0]}, "log10_rate_per_site_per_second_if_it_were_the_only_reaction": {"r²SCAN+rVV10": [4.2, 4.2, 4.1], "rev-vdW-DF2": [4.2, 4.2, 4.1], "optB88-vdW": [4.2, 4.2, 4.1], "spread": [0.0, 0.0, 0.0]}}]}}, "run_times": ["annealing of the layer with the learned potential PET-MAD and D3(BJ), 2 runs (150 to 175 atoms): 318 to 450 s each on 16 vCPUs (AMD EPYC, Intel Xeon).", "search for the precursor's poses on the layer with the learned potential PET-MAD and D3(BJ), 2 runs (167 to 192 atoms): 991 to 1,403 s each on 16 vCPUs (AMD EPYC, Intel Xeon).", "search for the precursor's reaction in the layer with the learned potential PET-MAD and D3(BJ), 4 runs (167 to 192 atoms): 2,212 to 6,067 s each on 16 vCPUs (AMD EPYC).", "r²SCAN+rVV10 relaxation of a molecule in the DFT code, with the learned potential PET-MAD choosing the steps, 2 runs (2 to 17 atoms): 14 to 42 s each on 8 vCPUs (AMD EPYC).", "r²SCAN+rVV10 single point of a molecule in the DFT code, with a search for lower electronic states, 2 runs (2 to 17 atoms): 18 to 45 s each on 8 vCPUs (AMD EPYC).", "r²SCAN+rVV10 relaxation, with the learned potential PET-MAD choosing the steps, 19 runs (150 to 192 atoms): 123 to 2,415 s each on 16 vCPUs (AMD EPYC, Intel Xeon).", "anneals by molecular dynamics, and relaxations with a learned potential, and not DFT, 8 runs (167 to 192 atoms): 134 to 190 s each on one shared H100.", "r²SCAN+rVV10 single point, with a search for lower electronic states, 15 runs (150 to 192 atoms): 1,578 to 6,135 s each on 16 vCPUs (AMD EPYC, Intel Xeon).", "r²SCAN+rVV10 search for a saddle in the DFT code, with the learned potential PET-MAD choosing the steps, 8 runs (167 to 192 atoms): 459 to 1,280 s each on 16 vCPUs (AMD EPYC).", "r²SCAN+rVV10 held relaxation, with the learned potential PET-MAD choosing the steps (192 atoms): 418 s on 16 vCPUs (AMD EPYC).", "rev-vdW-DF2 single point, with a search for lower electronic states, 15 runs (150 to 192 atoms): 602 to 2,548 s each on 16 vCPUs (AMD EPYC, Intel Xeon).", "optB88-vdW single point, with a search for lower electronic states, 15 runs (150 to 192 atoms): 636 to 3,913 s each on 16 vCPUs (AMD EPYC, Intel Xeon).", "rev-vdW-DF2 single point of a molecule in the DFT code, with a search for lower electronic states, 2 runs (2 to 17 atoms): 12 to 36 s each on 8 vCPUs (AMD EPYC).", "optB88-vdW single point of a molecule in the DFT code, with a search for lower electronic states, 2 runs (2 to 17 atoms): 10 to 38 s each on 8 vCPUs (AMD EPYC)."]}